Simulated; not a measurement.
{"formula": "InAl7N8", "space_group": "Cm", "property": "a dopant's or impurity's charge states, levels and formation energy", "of": {"defect": "Zn on Al's site", "site": ["Al", "4b", 0.3373, 0.2498, 0.1753]}, "series": ["Guests on Al's site in InAl7N8 (Cm)", "Zn on Al's site in different crystals"], "results": {"r²SCAN": {"method": {"name": "r²SCAN supercell at one k-point, searched from several starting structures in PBEsol, corrected for its size, and set against HSE06's band edges, with the energies of the states that are stable or nearly so from a larger supercell of 128 atoms", "program": "VASP 6.6.1 for the supercells and the alignment of the band edges, and our DFT code for the host's permittivities, gap in HSE06 and competing phases, with our own scripts for the search, the relaxations and the size correction", "known_error": "As it's run here, 23 levels of single acceptors were 0.20 eV from measured ones on average, or 48% of their mean depth, and mostly too deep. It gave no value for 1 more, which may be the harder ones. The tests of the method as it's run here weren't blind: the calculation, and our rules for which values count, were refined after results on those cases had been seen, though nothing was fitted to them. With earlier builds and no larger supercell, a blind test missed our pass mark on 15 acceptors, whose depths were 0.20 eV from measured ones on average (75% of the mean depth), and mostly too large. Localised holes have come out as much as 0.8 eV too deep, which for Zn in Ga₂O₃ was 108% of the measured depth. Formation energies were checked only for 8 interstitial 3d metals in Si, and were 0.43 eV (16%) from measured ones on average, and mostly too low.", "formation_energies": "They are VASP's, all lowered by 0.05 eV, which is our DFT code's difference from it on single points at a charge of −1, each with its own elements. That is because VASP's PAW files here are lighter."}, "values": {"host_band_gap_in_HSE06_eV": 4.53, "stable_charges": [0, -1], "further_charges_may_be_stable": true, "transition_levels": [{"charges": "0/-1", "rests_on": "the carrier's orbital in the distorted cell without it, which avoids self-interaction", "above_valence_band_eV": 1.21, "below_conduction_band_eV": 3.32, "kind": "hole localised at the defect"}], "formation_energy_with_fermi_level_at_valence_band_top_eV": {"+1": 2.37, "0": 1.52, "-1": 2.73}, "formation_energy_with_fermi_level_in_mid_gap_eV": 0.47, "growth_for_these_energies": {"chemical_potentials_from_elements_at_0_K_eV": {"Zn": -0.03, "Al": -3.06}, "in_equilibrium_with": ["the phases into which the crystal would decompose, in its place", "elemental In", "solid ZnIn₂ from Alexandria", "solid InN from the Materials Project", "solid AlN from the Materials Project"]}, "unpaired_electrons": {"0": 1, "-1": 0}}, "bader_charges": {"method": "Bader's partition of r²SCAN's density in our DFT code, on VASP's structures and spins, in units of e. They are usually much smaller than formal charges.", "by_the_cell's_charge": {"−1": {"guest": 1.09, "atom_that_it_replaces": 2.5, "nearest_neighbours": [{"element": "N", "count": 4, "mean_charge": -2.21, "in_the_perfect_crystal": -2.38}]}}}, "second_code": {"method": "Our DFT code repeated the stable states in r²SCAN as single points on VASP's structures and spins, with its own PAW files and its own energies of the elements. It then searched each for a lower electronic state, with the spin free and the atoms held. The structures, the band edges, any change in a larger supercell and any hydrogen-like estimate are taken from the first calculation, so those aren't checked. For a localised carrier only the closed shell at its structure was repeated, since its energy is taken from that.", "levels_above_valence_band": {"(0/−1)": {"VASP_eV": 1.21, "dft_eV": 1.2, "difference_as_percent_of_the_gap": -0.2}}, "formation_energy_from_the_elements_in_mid_gap": {"VASP_eV": 3.55, "dft_eV": 3.5, "difference_as_percent": -1.5}, "search_by_charge": {"−1": "It found no state more than 0.05 eV lower."}}}, "HSE06": {"method": {"name": "HSE06 supercell at one k-point, with the atoms relaxed from where r²SCAN left them after a search in PBEsol, and also from where the other hybrid did, and corrected for its size, with r²SCAN's changes of energy in a larger supercell of 128 atoms", "program": "Our DFT code, after the semilocal runs in VASP 6.6.1, with our own scripts for the search, the relaxations and the size correction", "known_error": "As it's run here, 22 levels of single acceptors were 0.12 eV from measured ones on average, or 29% of their mean depth. It gave no value for 2 more, which may be the harder ones. The tests of the method as it's run here weren't blind: the calculation, and our rules for which values count, were refined after results on those cases had been seen, though nothing was fitted to them. It usually binds a localised hole less deeply than the study in r²SCAN does."}, "values": {"host_band_gap_eV": 4.54, "stable_charges": [0, -1], "further_charges_may_be_stable": true, "transition_levels": [{"charges": "0/-1", "above_valence_band_eV": 0.89, "below_conduction_band_eV": 3.65}], "capture_of_a_carrier": {"charge_before": 0, "captures": "electron", "zero_phonon_line_eV": 3.65, "relaxation_energy_eV": 0.46, "mean_phonon_energy_meV": 73, "huang_rhys_factor": 6.3, "classical_barrier_to_nonradiative_capture_eV": 5.55, "emission_peak_if_radiative_eV": 3.19, "emission_width_at_300_K_eV": 0.46}}}, "DD-RSH-CAM": {"method": {"name": "DD-RSH-CAM supercell at one k-point, with the atoms relaxed from where r²SCAN left them after a search in PBEsol, and also from where the other hybrid did, and corrected for its size, with r²SCAN's changes of energy in a larger supercell of 128 atoms", "program": "Our DFT code, after the semilocal runs in VASP 6.6.1, with our own scripts for the search, the relaxations and the size correction", "known_error": "As it's run here, 20 levels of single acceptors were 0.53 eV from measured ones on average, or 122% of their mean depth, and mostly too deep. We count that as a miss. It gave no value for 4 more, which may be the harder ones. The tests of the method as it's run here weren't blind: the calculation, and our rules for which values count, were refined after results on those cases had been seen, though nothing was fitted to them. Localised holes have come out over 1 eV too deep, which for Li in MgO is over 150% of the measured depth."}, "values": {"host_band_gap_eV": 5.22, "stable_charges": [1, 0, -1], "further_charges_may_be_stable": true, "transition_levels": [{"charges": "+1/0", "above_valence_band_eV": 0.45, "below_conduction_band_eV": 4.76}, {"charges": "0/-1", "above_valence_band_eV": 1.4, "below_conduction_band_eV": 3.82}], "capture_of_a_carrier": {"charge_before": 0, "captures": "electron", "zero_phonon_line_eV": 3.82, "relaxation_energy_eV": 0.7, "mean_phonon_energy_meV": 65, "huang_rhys_factor": 10.8, "classical_barrier_to_nonradiative_capture_eV": 3.44, "emission_peak_if_radiative_eV": 3.11, "emission_width_at_300_K_eV": 0.55}}}}, "agreement": "The functionals r²SCAN, HSE06 and DD-RSH-CAM agree that this defect can turn negative (an acceptor level), but not on whether it can also turn positive (a donor level): in r²SCAN and HSE06 it is stable at a charge of 0 and −1; in DD-RSH-CAM at +1, 0 and −1. A level counts here however deep it is, and needn't dope the crystal. Further charges may be stable in each. The one level that can be compared is (0/−1): r²SCAN, HSE06 and DD-RSH-CAM put it 27%, 20% and 27% of the way up their gaps, and differ by 7% of the gap. These results aren't independent: the hybrids start from r²SCAN's structures and spins, or from each other's, and try no other charge, and r²SCAN takes HSE06's band edges. At a charge of +1 their spins differ, with a net moment of 0 μB in r²SCAN, 0 μB in HSE06 and 2 μB in DD-RSH-CAM.", "formation_energy_from_the_elements_in_mid_gap": {"about": "The guest comes from its element at 0 K, and any atom that it replaces returns to its own, so no compound limits their chemical potentials. The Fermi level is in the middle of HSE06's gap, and each method has its own lowest charge there. The elements have r²SCAN's structures and magnetic orders in each method, but for weak moments and moves worth under 0.05 eV, and any change that r²SCAN found in a larger supercell is added in each. Unless it's noted otherwise, the r²SCAN and rev-vdW-DF2 values are VASP's, shifted by our DFT code's difference from it on single points in r²SCAN. The HSE06 value comes from the same code and supercells as its levels, with no dispersion forces. The rev-vdW-DF2 value comes from single points in VASP on r²SCAN's structures and spins, at each charge within 0.5 eV of the lowest in r²SCAN. HSE06's and rev-vdW-DF2's formation energies haven't been checked against measurements.", "r²SCAN": {"program": "VASP, shifted towards our DFT code", "charge": -1, "energy_eV": 3.5}, "HSE06": {"program": "our DFT code", "charge": -1, "energy_eV": 3.4, "by_charge_with_fermi_level_at_valence_band_top_eV": {"0": 4.78, "−1": 5.67}}, "rev-vdW-DF2": {"program": "VASP, shifted towards our DFT code", "charge": -1, "energy_eV": 3.43}, "agreement": {"on_the_sign": "they agree", "spread_eV": 0.1, "spread_as_percent_of_the_mean_size": 3}}, "explaining_quantities": {"about": "These are for the first supercell, and the charges that came out stable, except those whose energy is only an estimate. Each functional relaxes from the last one's structure, and stops once it's predicted to gain under 8 meV more (16 in r²SCAN, after its first step), so distances may be a few hundredths of an Å off its own minimum, or still the last one's. One k-point can split bonds that should be equal, by as much as 6% for a soft centre in a narrow gap, and so a splitting of that size doesn't show a real distortion. A guest's move off its site may be false too. Orbitals are Kohn–Sham ones at the supercell's one k-point, which misses the band edges, and count from that functional's own valence-band top with no correction for the cell's charge, so they aren't transition levels. The nearest atoms needn't all be bonded.", "host_band_edges_on_r²SCAN's_structure_with_the_mean_potentials_aligned": {"r²SCAN": {"valence_band_top_eV": 0.0, "conduction_band_bottom_eV": 3.81}, "HSE06": {"valence_band_top_eV": -0.63, "conduction_band_bottom_eV": 3.9}}, "host_static_permittivity_in_r²SCAN_principal_values": [8.3, 8.3, 9.5], "r²SCAN": {"moments_and_shares": "within VASP's atomic spheres", "nearest_atoms_of_the_replaced_atom_Å": {"N": [1.88, 1.89, 1.92, 1.93]}, "by_charge": {"0": {"nearest_atoms_Å": {"N": [2.01, 2.02, 2.02, 2.03]}, "guest_off_its_site_Å": 0.05, "largest_move_of_a_host_atom_Å": 0.13, "percent_of_the_trapped_carrier_on_the_guest": 17}, "-1": {"no_atom_moved_in_this_functional": true, "nearest_atoms_Å": {"N": [2.01, 2.02, 2.04, 2.06]}, "guest_off_its_site_Å": 0.02, "largest_move_of_a_host_atom_Å": 0.14, "the_cell's_moment_μB": 0, "highest_filled_orbital": {"eV": 0.43, "percent_on_the_guest": 15}, "lowest_empty_orbital": {"eV": 4.76, "percent_on_the_guest": 1}}}}, "HSE06": {"moments_and_shares": "Hirshfeld's and Voronoi's, in our DFT code", "nearest_atoms_of_the_replaced_atom_Å": {"N": [1.88, 1.89, 1.92, 1.93]}, "by_charge": {"0": {"nearest_atoms_Å": {"N": [2.02, 2.03, 2.03, 2.05]}, "guest_off_its_site_Å": 0.07, "largest_move_of_a_host_atom_Å": 0.14, "the_cell's_moment_μB": 1, "moment_on_the_guest_μB": 0.07, "highest_filled_orbital": {"eV": -0.05, "percent_on_the_guest": 3}, "lowest_empty_orbital": {"eV": 1.09, "percent_on_the_guest": 8}}, "-1": {"nearest_atoms_Å": {"N": [2.02, 2.03, 2.06, 2.07]}, "guest_off_its_site_Å": 0.02, "largest_move_of_a_host_atom_Å": 0.15, "the_cell's_moment_μB": 0, "highest_filled_orbital": {"eV": 0.32, "percent_on_the_guest": 7}, "lowest_empty_orbital": {"eV": 5.53, "percent_on_the_guest": 1}}}}, "DD-RSH-CAM": {"moments_and_shares": "Hirshfeld's and Voronoi's, in our DFT code", "nearest_atoms_of_the_replaced_atom_Å": {"N": [1.88, 1.89, 1.92, 1.94]}, "by_charge": {"+1": {"nearest_atoms_Å": {"N": [1.98, 2.0, 2.12, 2.19]}, "guest_off_its_site_Å": 0.17, "largest_move_of_a_host_atom_Å": 0.19, "the_cell's_moment_μB": 2, "moment_on_the_guest_μB": 0.07, "highest_filled_orbital": {"eV": -0.11, "percent_on_the_guest": 1}, "lowest_empty_orbital": {"eV": 1.57, "percent_on_the_guest": 5}}, "0": {"nearest_atoms_Å": {"N": [1.99, 2.01, 2.01, 2.25]}, "guest_off_its_site_Å": 0.16, "largest_move_of_a_host_atom_Å": 0.22, "the_cell's_moment_μB": 1, "moment_on_the_guest_μB": 0.04, "highest_filled_orbital": {"eV": -0.08, "percent_on_the_guest": 3}, "lowest_empty_orbital": {"eV": 2.39, "percent_on_the_guest": 7}}, "-1": {"nearest_atoms_Å": {"N": [2.03, 2.04, 2.07, 2.09]}, "guest_off_its_site_Å": 0.01, "largest_move_of_a_host_atom_Å": 0.16, "the_cell's_moment_μB": 0, "highest_filled_orbital": {"eV": 0.28, "percent_on_the_guest": 5}, "lowest_empty_orbital": {"eV": 6.3, "percent_on_the_guest": 1}}}}}, "structure": {"host": {"relaxed_in": "r²SCAN", "relaxed_by": "our DFT code", "cell": {"a": 10.17, "b": 6.315, "c": 7.464, "beta": 132.77}, "sites": [["In", "2a", 0, 0, 0], ["Al", "2a", 0.0872, 0, 0.6678], ["Al", "2a", 0.5008, 0, 0.0076], ["Al", "2a", 0.5767, 0, 0.6676], ["Al", "4b", 0.2497, 0.2528, 0.5039], ["Al", "4b", 0.3373, 0.2498, 0.1753], ["N", "2a", 0.2086, 0, 0.0022], ["N", "2a", 0.277, 0, 0.6695], ["N", "2a", 0.6919, 0, 0.0059], ["N", "2a", 0.7506, 0, 0.6437], ["N", "4b", 0.0273, 0.2674, 0.1858], ["N", "4b", 0.439, 0.2528, 0.5054]], "starting_structure": "an ordered model of a disordered alloy, made by putting other elements into a structure from the Materials Project or the Crystallography Open Database and relaxing it with the learned potential PET-OMat"}, "defect_in_r²SCAN": {"supercell_vectors_Å": [[-5.07, 6.315, 5.478], [5.07, 6.315, -5.478], [-5.1, 6.315, -5.481]], "the_16_nearest_atoms_from_the_guest_by_charge_Å": {"0": [["N", -0.36, -1.7, -1.02], ["N", -0.63, -0.01, 1.92], ["N", 2.01, -0.2, 0.04], ["N", -0.63, 1.65, -1.0], ["In", -2.48, -1.58, -0.97], ["Al", -2.52, -0.01, 1.8], ["Al", 0.08, 1.54, 2.7], ["Al", -2.54, 1.56, -0.94], ["Al", 0.02, 3.13, -0.02], ["In", 2.54, 1.54, -0.99], ["Al", 2.56, -0.07, 1.82], ["Al", -0.03, -1.62, 2.7], ["N", -3.17, 0.09, 0.05], ["Al", -0.05, 1.55, -2.8], ["Al", 2.57, -1.67, -0.96], ["Al", 0.06, -3.22, 0.0]], "-1": [["N", 2.0, -0.15, 0.05], ["N", -0.43, -1.69, -1.02], ["N", -0.69, 0.0, 1.92], ["N", -0.67, 1.67, -1.0], ["Al", 0.04, 1.55, 2.69], ["Al", 2.54, -0.04, 1.79], ["In", 2.52, 1.55, -0.98], ["Al", -0.07, -1.59, 2.69], ["In", -2.51, -1.58, -0.97], ["Al", -2.56, 0.0, 1.79], ["Al", 2.52, -1.61, -0.93], ["Al", -0.01, 3.14, -0.02], ["Al", -2.57, 1.57, -0.94], ["Al", 0.0, -3.18, -0.02], ["Al", -0.09, 1.57, -2.8], ["N", -3.23, 0.1, 0.05]]}}}, "notes": {"on all the methods": ["Charges from +1 to −1 were calculated, in a supercell of 64 atoms whose images lie 9.8 Å apart. There, at one mean-value k-point, away from Γ, VASP relaxed 71 defect structures with PBEsol, and then, with r²SCAN, the best at each charge that the defect held. A relaxation stops, often at its first step in the second functional, once it is predicted to gain under 4 meV more in the first or 8 meV in the second (16 after its first step), and that gain is counted. One that runs out of steps may have up to 50 meV left. The size correction (after Kumagai and Oba) uses a static permittivity of 8.3 to 9.5 by axis. Of the structures in PBEsol, 8 began from random distortions on the reported site, at charges of 0 and −1. Where PBEsol left other forms near the best there, the lowest few were relaxed in r²SCAN too. That stage found no clearly lower state that is counted. Each of three sites of Al had its own search through the charges. The numbers here are for the site Al5, on which the defect costs least in r²SCAN, to within 0.05 eV, at a charge of 0. Of the five sites that Al has, only three were calculated.", "The levels on the other sites are only for information, and are from r²SCAN's energies in the first supercell, counted from HSE06's valence-band top. On Al1 it costs 0.11 eV less in mid-gap, and has (0/−1) at 0.97 eV. On Al4 it costs 0.20 eV more in mid-gap, and has (0/−1) at 1.25 eV.", "Only the nearest neighbours are listed, so longer bonds may be left out.", "An element's sites are numbered in the order in which the structure lists them.", "Every value leaves out spin–orbit coupling, which in r²SCAN hardly changes the host's gap.", "The host was relaxed with its symmetry kept. On a coarser k-mesh that both codes took, VASP's gap with the supercell's PAW files differs from our DFT code's in HSE06 by −0.011 eV (−0.2%), and in DD-RSH-CAM by −0.041 eV (−0.8%). The conduction-band bottom is set by our DFT code's gap, so depths below it from VASP's cells would change by as much against VASP's own.", "DD-RSH-CAM's share of exact exchange comes from the electronic permittivity in r²SCAN, and wasn't made self-consistent. Fitted to the screening in the random-phase approximation on r²SCAN's bands, its inverse range is 1.43 Å⁻¹.", "The search can still miss a lower structure. In 91 settled defects of a random sample, twelve further random starting structures at each charge that they held lowered the least energy at some Fermi level by over 0.1 eV in 11, in r²SCAN's first supercell. The median of those falls was 0.4 eV (17% of the gap), and the largest 1.9 eV. Counting unstable charges too, 27 of 424 states fell by over 0.1 eV. This record's values include no such further random structures.", "To scale any error here, 0.1 eV is 2.2% of this crystal's gap in HSE06. The tests and other runs of ours that the methods' notes cite mostly used earlier builds of the programs."], "on r²SCAN": ["Aligned by the mean electrostatic potential, HSE06's valence-band top lies 0.63 eV below r²SCAN's, and its conduction-band bottom 0.09 eV above r²SCAN's, whose gap is 3.81 eV with the supercell's settings. Unless it is said below, a deep level stays put while those edges move, so its depth changes by that edge's shift.", "With r²SCAN, VASP also relaxed the states that are stable or nearly so in a larger supercell, of 128 atoms whose images lie 12.0 Å apart, and corrected them likewise. That changed their energies by +0.02 eV at 0, −0.03 eV at 0 with the hole trapped and +0.01 eV at −1. The results include those changes, while the structures and the relaxation that follows a capture are the first cell's. Any other charge takes the change of the nearest one that was repeated without a trapped carrier. Counting from the valence-band top, the first cell alone gave (0/−1) at 1.22 eV.", "At the level (0/−1) the hole is localised on and around one N (one with 2 Al, 1 In and 1 Zn neighbours). Its energy is taken from the orbital that it empties, in the distorted cell with that orbital filled, since r²SCAN would spread it out, and moves with the valence-band top from r²SCAN to HSE06. It isn't known whether the defect can turn positive, since no starting structure put a second hole into the first one's distortion.", "At a charge of −1, it has 4 N at 2.01 to 2.06 Å, where Al had 4 N at 1.88 to 1.93 Å. At a charge of 0 the defect has the localised hole. 29% of its orbital is on one N, with 21% on another N and 17% on one Zn nearby. The first N's 2 bonds to Al, of 1.83 Å, lengthen by 0.04 Å, its bond to Zn, of 2.01 Å, lengthens by 0.01 Å, and its bond to In, of 2.05 Å, lengthens by 0.04 Å.", "By these energies the crystal can't form from N₂ at 1000 K and 1 bar (−1.03 eV for N), so, of the growths that its competing phases allow, the one that needs the least of that gas is taken, whether or not it is the best. These energies put the crystal 45 meV per atom above its competing phases of other formulas, so it is taken as level with them, which narrows the chemical potentials' range or fixes them.", "The following capture's numbers are only for information, and aren't settled, since the carrier is loosely trapped, and in an earlier test in GaN such a one's emission came out 0.8 eV too low, or 23% of its gap. At a charge of 0 the defect can capture an electron from the conduction-band bottom, which frees 3.32 eV. The atoms then move, by 0.8 amu^½ Å in mass-weighted distance, and give 0.40 eV to phonons, so the emission peaks at 2.92 eV. Of that relaxation, 0.20 eV is the correction for the cell's size, mostly for the ions' polarisation beyond it. The motion and its forces are only those within the cell. By the forces that set off that motion, the phonons' mean energy is 76 meV, and so the Huang–Rhys factor is 5.3. That makes the band 0.41 eV wide at half its height in the cold, and 0.43 eV at 300 K. The two states' parabolas cross 5.3 eV up, which is the classical barrier to capture without light. Any error in HSE06's gap passes into these energies.", "With the Fermi level less than 1.80 eV below the conduction-band bottom its energy is below zero, so it would form until it had pushed the Fermi level back.", "At a charge of +1, where it isn't stable, the last carriers may be the band's own, which only so small a cell holds near the defect. In GaN, two holes that spread as far over their neighbours as this one still came out about 0.2 eV too deep, or 6% of its gap, in the larger supercell. HSE06 often makes so wide a gap too narrow, by a few tenths of an eV or, in the widest, by over 2 eV, so levels may lie further from one edge or both than is given, and one just inside the true gap may be missed. The edges' error also passes into the formation energies of charged states, and of those with a shallow or localised carrier.", "The chemical potentials rest on energies at 0 K in r²SCAN, by our DFT code, of the elements, the host and any competing phases, each relaxed within its symmetry and searched for lower magnetic states in small cells. Those phases were picked from lists of known and predicted crystals by earlier calculations and learned potentials' estimates, so one may have been missed. Unmeasured cells that seem to be only the host with a little of the guest weren't counted.", "The potentials depend on a compound of which our lists have no measured structure. If it isn't really so stable, the defect would usually cost less."], "on HSE06": ["Our DFT code then relaxed the perfect cell and five of the defect's structures in HSE06, on the same lattice. The perfect cell's atoms moved by up to 0.01 Å, which gained 0.01 eV, and the defect's structures were given the same moves beforehand. The valence-band top and the gap of 4.54 eV are HSE06's by our DFT code for the crystal's own cell, whose atoms were relaxed likewise, but on a k-mesh and with its symmetry kept. That widened the gap by 0.01 eV.", "At each structure's end our DFT code searched for a lower electronic state, with the net spin free. The atoms were held in that search, so it can miss a state that is lower only once they have moved. At a charge of +1 the state that counts is that search's, with opposed moments and no net spin, and lies 0.20 eV below the state with no net spin from which the search began, which is part of its gain on relaxing.", "At a charge of +1 the defect was also relaxed from the structure and spin that it has in DD-RSH-CAM, which gave no clearly lower state that it holds tightly.", "With r²SCAN, VASP also relaxed the states that are stable or nearly so in a larger supercell, of 128 atoms whose images lie 12.0 Å apart, and corrected them likewise. That changed their energies by −0.03 eV at 0 and +0.01 eV at −1. HSE06 wasn't run in that cell, and its energies at those charges are given the same changes. Any other charge takes the change of the nearest one that was repeated without a trapped carrier. Where its own hole is spread and not trapped, that state takes the change of the one without it.", "As the Fermi level rises through the gap, the defect's charge goes from 0 to −1. (0/−1) lies 0.89 eV above the valence-band top and 3.65 eV below the conduction-band bottom. No positive state was found to be stable in the gap (but no starting structure put a second hole into the first one's distortion).", "Counting from the valence-band top, the study from r²SCAN's energies, in HSE06's gap of 4.53 eV on r²SCAN's structure, has (0/−1) at 1.21 eV. That study's energy at a charge of 0 isn't plain r²SCAN's, whose self-interaction tends to spread a carrier. The trapped hole's energy is taken from its orbital, as calculated in the same structure without that carrier.", "At a charge of −1, it has 4 N at 2.02 to 2.07 Å, where Al had 4 N at 1.89 to 1.93 Å. At a charge of 0, with one unpaired electron and 61% of the atoms' spin on two N, it has 4 N at 2.02 to 2.05 Å, where Al had 4 N at 1.89 to 1.93 Å.", "The defect's own relaxation in HSE06 gained 0.21 eV at +1, 0.01 eV at 0 and 0.01 eV at −1. With self-interaction taken out, the study in r²SCAN traps a hole 1.21 eV from the valence-band top, at a charge of 0. Methods can differ by half an eV or more on such a carrier, even on one structure.", "At a charge of 0 the defect can capture an electron from the conduction-band bottom, which frees 3.65 eV. The atoms then move, by 1.0 amu^½ Å in mass-weighted distance, and give 0.46 eV to phonons, so the emission peaks at 3.19 eV. Of that relaxation, 0.21 eV is the correction for the cell's size, mostly for the ions' polarisation beyond it. The motion and its forces are only those within the cell. By the forces that set off that motion, the phonons' mean energy is 73 meV, and so the Huang–Rhys factor is 6.3. That makes the band 0.43 eV wide at half its height in the cold, and 0.46 eV at 300 K. The two states' parabolas cross 5.6 eV up, which is the classical barrier to capture without light. Any error in HSE06's gap passes into these energies. Stiff modes rule the phonons' mean energy, so the Huang–Rhys factor is a lower bound. This hybrid's light, as it's calculated here, wasn't checked against measurement.", "HSE06 often makes so wide a gap too narrow, by a few tenths of an eV or, in the widest, by over 2 eV, so levels may lie further from one edge or both than is given, and one just inside the true gap may be missed.", "The search can miss holes that are trapped on separate anions, and the hybrid was given a further start for them only where its notes say so, on one choice of atoms. So a state with several holes may lie lower than any here, by some tenths of an eV or more, which would move or add levels on the valence band's side."], "on DD-RSH-CAM": ["Our DFT code then relaxed the perfect cell and five of the defect's structures in DD-RSH-CAM, on the same lattice. The perfect cell's atoms moved by up to 0.01 Å, which gained 0.01 eV, and the defect's structures were given the same moves beforehand. The valence-band top and the gap of 5.22 eV are DD-RSH-CAM's by our DFT code for the crystal's own cell, whose atoms were relaxed likewise, but on a k-mesh and with its symmetry kept. That widened the gap by 0.01 eV. DD-RSH-CAM's share of exact exchange falls from 100% at short range to 22% at long range, which is the inverse of the crystal's electronic permittivity, and is half way between at 0.3 Å.", "At each structure's end our DFT code searched for a lower electronic state, with the net spin free. The atoms were held in that search, so it can miss a state that is lower only once they have moved. At a charge of +1 the state that counts is that search's, with two unpaired electrons, and lies 0.64 eV below the state with no net spin from which the search began, which is part of its gain on relaxing.", "At a charge of +1 the defect was also relaxed from the structure and spin that it has in HSE06, which gave no clearly lower state that it holds tightly.", "With r²SCAN, VASP also relaxed the states that are stable or nearly so in a larger supercell, of 128 atoms whose images lie 12.0 Å apart, and corrected them likewise. That changed their energies by −0.03 eV at 0 and +0.01 eV at −1. DD-RSH-CAM wasn't run in that cell, and its energies at those charges are given the same changes. Any other charge takes the change of the nearest one that was repeated without a trapped carrier. Where its own hole is spread and not trapped, that state takes the change of the one without it.", "As the Fermi level rises through the gap, the defect's charge goes from +1 to 0, then −1. (+1/0) lies 0.45 eV above the valence-band top and 4.76 eV below the conduction-band bottom. (0/−1) lies 1.40 eV above the valence-band top and 3.82 eV below the conduction-band bottom.", "Counting from the valence-band top, the study from r²SCAN's energies, in HSE06's gap of 4.5 eV, has (0/−1) at 1.21 eV. That puts (0/−1) 3.32 eV below HSE06's conduction-band bottom. That study's energy at a charge of 0 isn't plain r²SCAN's, whose self-interaction tends to spread a carrier. The trapped hole's energy is taken from its orbital, as calculated in the same structure without that carrier.", "At a charge of −1, it has 4 N at 2.03 to 2.09 Å, where Al had 4 N at 1.88 to 1.94 Å. At a charge of 0, with one unpaired electron and 59% of the atoms' spin on one N, it has 4 N at 1.99 to 2.25 Å, where Al had 4 N at 1.88 to 1.94 Å. At a charge of +1, with two unpaired electrons and 59% of the atoms' spin on two N, it has 4 N at 1.98 to 2.19 Å, where Al had 4 N at 1.88 to 1.94 Å.", "The defect's own relaxation in DD-RSH-CAM gained 0.70 eV at +1, 0.11 eV at 0 and 0.02 eV at −1. With self-interaction taken out, the study in r²SCAN traps a hole 1.21 eV from the valence-band top, at a charge of 0. Methods can differ by half an eV or more on such a carrier, even on one structure.", "At a charge of 0 the defect can capture an electron from the conduction-band bottom, which frees 3.82 eV. The atoms then move, by 1.6 amu^½ Å in mass-weighted distance, and give 0.70 eV to phonons, so the emission peaks at 3.11 eV. Of that relaxation, 0.20 eV is the correction for the cell's size, mostly for the ions' polarisation beyond it. The motion and its forces are only those within the cell. By the forces that set off that motion, the phonons' mean energy is 65 meV, and so the Huang–Rhys factor is 11. That makes the band 0.50 eV wide at half its height in the cold, and 0.55 eV at 300 K. The two states' parabolas cross 3.4 eV up, which is the classical barrier to capture without light. Any error in DD-RSH-CAM's gap passes into these energies. Stiff modes rule the phonons' mean energy, so the Huang–Rhys factor is a lower bound. This hybrid's light, as it's calculated here, wasn't checked against measurement.", "No starting structure put a second hole into the first one's distortion, so a state with two may lie lower than any here, which would deepen its level or add one.", "The search can miss holes that are trapped on separate anions, and the hybrid was given a further start for them only where its notes say so, on one choice of atoms. So a state with several holes may lie lower than any here, by some tenths of an eV or more, which would move or add levels on the valence band's side."]}, "run_times": ["HSE06 single point, with a search for lower states, in our DFT code, 2 runs (64 atoms): 89 to 101 s each on 8 vCPUs (AMD EPYC, Intel Xeon).", "HSE06 relaxation, with a search for lower states, in our DFT code, 6 runs (64 atoms): 68 to 628 s each on 8 vCPUs (AMD EPYC, Intel Xeon).", "HSE06 band edges of the host in our DFT code (16 atoms): 20 s on 16 vCPUs (AMD EPYC).", "HSE06 relaxation of the host's own cell in our DFT code (16 atoms): 82 s on 8 vCPUs (Intel Xeon).", "HSE06 band edges of the host in our DFT code (16 atoms): 69 s on 8 vCPUs (Intel Xeon).", "DD-RSH-CAM single point, with a search for lower states, in our DFT code, 2 runs (64 atoms): 97 to 201 s each on 8 vCPUs (AMD EPYC, Intel Xeon).", "DD-RSH-CAM relaxation, with a search for lower states, in our DFT code, 6 runs (64 atoms): 85 to 1,643 s each on 8 vCPUs (AMD EPYC, Intel Xeon).", "DD-RSH-CAM band edges of the host in our DFT code (16 atoms): 29 s on 16 vCPUs (AMD EPYC).", "DD-RSH-CAM relaxation of the host's own cell in our DFT code (16 atoms): 123 s on 8 vCPUs (Intel Xeon).", "DD-RSH-CAM band edges of the host in our DFT code (16 atoms): 55 s on 8 vCPUs (Intel Xeon).", "HSE06 single point of a reference in our DFT code, 2 runs (1 to 2 atoms): 12 to 49 s each on 8 vCPUs (AMD EPYC).", "r²SCAN single point, with a search for lower states, in our DFT code, 3 runs (64 atoms): 17 to 54 s each on 8 vCPUs (AMD EPYC).", "r²SCAN single point of a reference in our DFT code, 2 runs (1 to 2 atoms): 3 to 8 s each on 8 vCPUs (AMD EPYC)."]}